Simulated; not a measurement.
{"material": "amorphous AlN on monolayer WSe₂", "family": "amorphous insulators on monolayer channels", "design": {"channel": "WSe2", "host": "Al", "guest": null, "share": 0.4, "nitrogen": 1}, "what": "one periodic stack of amorphous AlN and monolayer WSe₂, with two interfaces", "formula": "Al85W12H8N87OSe24", "method": "A stack is periodic, with one perfect trigonal prismatic sheet of 12 formula units between the two faces of a film of the insulator. The film was melted and quenched alone by the learned potential PET-MAD, with every mass set to 25 u, and four hydrogens on each face, which extra anions balance (two H₂O in an oxide). Restraints kept it within 21 Å, the anions apart, and each hydrogen on an anion near its face. That potential, with D3's dispersion, laid the sheet on the film and set the stack's height. Then r²SCAN+rVV10 relaxed its atoms for up to about eight steps at Γ, and r²SCAN at one other k-point lined up the sheet and the film's middle by the potentials at their atoms. The insulator's edges are medians over 6 cells of the glass alone, which PET-MAD quenched and r²SCAN relaxed. They are from PBE0 with 1/ε∞ of exact exchange, in one snapshot of PET-MAD's zero-point and 300 K vibrations. The sheet is cut from the 2H crystal, as r²SCAN+rVV10 relaxes that. Its edges are the free sheet's in HSE06, each moved as spin–orbit coupling moves r²SCAN's. The code is our DFT code, but for the crystal, the spin–orbit shifts and the glass's ε∞, which are VASP's.", "check_against_measurements": {"summary": "This method failed its check, against 20 barriers for holes by photoemission on MoS₂ and WS₂ of one or more layers. A change of insulator was 1.31 eV off (root mean square), where 0.5 was allowed and predicting no change gives 1.28. The values were 1.0 eV off, and the worst, one each of TiO₂ and ZnO, 2.5 eV. Three changes of channel on silica were 0.95 eV off, against 0.57. Six conduction edges by internal photoemission were from 0.4 eV too low to 1.4 eV too high. These figures are from before hydrogen was tethered to the anions in the melt. The channel's gap, which the barrier for electrons subtracts, is unchecked, as are the density, the permittivity and the bonds.", "properties": {}}, "caveats": ["The barriers rest on the dipoles of the film's faces, which the potential and the assumed amount of hydrogen set, and the standard errors leave that out. The potential feels no long-range field, and nothing keeps a film unpolarised. So a stack's barriers are for the film's middle, between faces whose own can differ by 2 eV. An insulator that is grown on a sheet may meet it quite differently, and its screening of the sheet's gap isn't included.", "A stack has a gap if r²SCAN gives it over 0.3 eV at its one k-point. The others are averaged in, and the mean is unsound if they are the majority.", "By our own rule, a cell is partly crystallised if its cations' strongest Bragg peak is over half a perfect crystal's. Glassy ones have 0.15 to 0.4 of it, and some lie between.", "The hybrid's gaps of these glasses can miss those of real films by about 2 eV either way. Silica's is 9.9 eV against a measured 8.9 (Afanas'ev and Stesmans, 2000).", "The quick quench leaves defects in some films, such as molecules of water, or silicon with under four anions."], "this_stack": {"electron_barrier_ev": 0.23, "hole_barrier_ev": 1.645, "r2scan_gap_at_one_k_point_ev": 1.713}, "mean_of_all_stacks": {"electron_barrier_ev": 0.89, "hole_barrier_ev": 0.985, "percent_with_a_gap": 100.0}, "partly_crystallised": false, "strongest_bragg_peak_of_the_cations": 0.329, "closest_pair_across_without_hydrogen": {"atoms": "Se–Al", "angstrom": 2.82}, "hydrogens_on_no_anion": 0, "oxygens_with_two_or_more_hydrogens": 0, "quench_ps": 14.4, "structure_from_learned_potential": {"lattice_angstrom": [[11.424, 0.0, 0.0], [-5.712, 9.894, 0.0], [0.0, 0.0, 27.297]], "sites_fractional": [["W", 0.1224, 0.6588, 0.0586], ["Se", 0.7862, 0.322, 0.999], ["Se", 0.791, 0.3239, 0.1212], ["W", 0.2872, 0.9873, 0.0622], ["Se", 0.9531, 0.6562, 0.9986], ["Se", 0.956, 0.6549, 0.1209], ["W", 0.122, 0.1569, 0.0609], ["Se", 0.7871, 0.8215, 0.0004], ["Se", 0.7886, 0.8225, 0.1221], ["W", 0.2903, 0.4898, 0.0591], ["Se", 0.9551, 0.1541, 0.9993], ["Se", 0.9556, 0.1585, 0.1211], ["W", 0.4555, 0.8224, 0.0603], ["Se", 0.1223, 0.4894, 0.9978], ["Se", 0.1226, 0.4924, 0.1172], ["W", 0.4544, 0.3231, 0.0621], ["Se", 0.1228, 0.9893, 0.0007], ["Se", 0.1193, 0.9894, 0.1222], ["W", 0.6208, 0.6548, 0.061], ["Se", 0.2894, 0.3211, 0.9994], ["Se", 0.2871, 0.3245, 0.1219], ["W", 0.7887, 0.9893, 0.0609], ["Se", 0.457, 0.6567, 0.9989], ["Se", 0.4537, 0.6548, 0.1214], ["W", 0.6229, 0.1555, 0.0614], ["Se", 0.2905, 0.8256, 0.9989], ["Se", 0.2877, 0.8199, 0.1217], ["W", 0.7877, 0.4891, 0.0602], ["Se", 0.4527, 0.1539, 0.0028], ["Se", 0.4557, 0.1556, 0.1228], ["W", 0.9547, 0.8219, 0.061], ["Se", 0.6191, 0.4875, 0.0003], ["Se", 0.6231, 0.4898, 0.1224], ["W", 0.9542, 0.3221, 0.059], ["Se", 0.6229, 0.9897, 0.9995], ["Se", 0.6223, 0.9884, 0.122], ["N", 0.0605, 0.7332, 0.8494], ["N", 0.0097, 0.1559, 0.8741], ["N", 0.5601, 0.2122, 0.4069], ["N", 0.3182, 0.3215, 0.3327], ["Al", 0.5384, 0.6224, 0.4087], ["Al", 0.6414, 0.9873, 0.3421], ["N", 0.4855, 0.8624, 0.4934], ["N", 0.8301, 0.3152, 0.8594], ["Al", 0.783, 0.937, 0.4144], ["N", 0.9431, 0.4787, 0.3176], ["O", 0.8462, 0.5243, 0.6535], ["Al", 0.6752, 0.3607, 0.638], ["N", 0.0726, 0.5409, 0.5855], ["N", 0.9301, 0.8576, 0.8919], ["Al", 0.7845, 0.5237, 0.4913], ["Al", 0.9233, 0.2045, 0.6893], ["N", 0.4615, 0.8633, 0.3321], ["N", 0.2236, 0.0258, 0.7178], ["Al", 0.0846, 0.0031, 0.4008], ["N", 0.7142, 0.7425, 0.4321], ["N", 0.78, 0.6851, 0.8166], ["Al", 0.2344, 0.6368, 0.545], ["N", 0.8861, 0.3018, 0.4073], ["Al", 0.3322, 0.9078, 0.3237], ["N", 0.4381, 0.9821, 0.6541], ["Al", 0.7626, 0.1366, 0.6], ["N", 0.0106, 0.5131, 0.7715], ["Al", 0.5042, 0.0461, 0.5909], ["N", 0.661, 0.2311, 0.5958], ["Al", 0.9236, 0.8383, 0.5755], ["Al", 0.4326, 0.616, 0.6058], ["N", 0.2576, 0.1335, 0.42], ["Al", 0.0794, 0.9045, 0.8496], ["N", 0.4452, 0.1066, 0.7916], ["Al", 0.1007, 0.0577, 0.6342], ["Al", 0.192, 0.3821, 0.343], ["Al", 0.5275, 0.8127, 0.551], ["N", 0.717, 0.1927, 0.4936], ["Al", 0.6653, 0.0098, 0.5002], ["Al", 0.7038, 0.3693, 0.8637], ["N", 0.9594, 0.0671, 0.401], ["N", 0.0241, 0.3879, 0.6716], ["N", 0.189, 0.167, 0.2412], ["Al", 0.8439, 0.6723, 0.6833], ["N", 0.6243, 0.9889, 0.5705], ["Al", 0.6083, 0.2403, 0.5306], ["Al", 0.8626, 0.8121, 0.7685], ["Al", 0.2447, 0.1461, 0.3018], ["Al", 0.3606, 0.3402, 0.6287], ["Al", 0.493, 0.4469, 0.3231], ["Al", 0.0699, 0.4513, 0.2789], ["N", 0.0161, 0.2391, 0.4904], ["N", 0.0066, 0.8289, 0.2415], ["N", 0.2243, 0.5515, 0.3203], ["Al", 0.0451, 0.9976, 0.2305], ["N", 0.473, 0.7608, 0.7795], ["N", 0.2425, 0.7991, 0.7731], ["N", 0.0826, 0.0053, 0.3295], ["Al", 0.7606, 0.0413, 0.7705], ["N", 0.6102, 0.0524, 0.75], ["N", 0.1922, 0.3724, 0.4125], ["N", 0.7479, 0.0057, 0.8396], ["N", 0.3336, 0.9123, 0.4317], ["N", 0.0253, 0.8312, 0.4267], ["N", 0.5666, 0.4457, 0.6211], ["N", 0.6989, 0.1647, 0.3255], ["Al", 0.3776, 0.1131, 0.6744], ["Al", 0.8771, 0.6747, 0.8717], ["Al", 0.404, 0.6818, 0.3386], ["Al", 0.8593, 0.3673, 0.7946], ["Al", 0.0821, 0.3875, 0.607], ["N", 0.2413, 0.0595, 0.8535], ["N", 0.0143, 0.0999, 0.6833], ["Al", 0.6324, 0.6114, 0.8638], ["N", 0.7599, 0.9197, 0.3378], ["N", 0.4888, 0.5, 0.8073], ["Al", 0.7035, 0.1778, 0.4241], ["Al", 0.5716, 0.8705, 0.8557], ["N", 0.2489, 0.5277, 0.5013], ["N", 0.2892, 0.1538, 0.6225], ["Al", 0.0308, 0.8286, 0.3083], ["N", 0.541, 0.6227, 0.3336], ["N", 0.9727, 0.7521, 0.7343], ["Al", 0.147, 0.7766, 0.4412], ["Al", 0.344, 0.7817, 0.649], ["N", 0.7648, 0.0668, 0.6613], ["Al", 0.1153, 0.6212, 0.3474], ["N", 0.9216, 0.0473, 0.2508], ["Al", 0.0149, 0.6172, 0.539], ["Al", 0.2691, 0.1261, 0.5531], ["N", 0.8284, 0.6765, 0.5368], ["Al", 0.902, 0.3021, 0.5162], ["N", 0.275, 0.4433, 0.6165], ["Al", 0.9445, 0.0548, 0.3268], ["Al", 0.0932, 0.0835, 0.7405], ["Al", 0.4671, 0.8547, 0.4256], ["Al", 0.8737, 0.1882, 0.8615], ["N", 0.0706, 0.3767, 0.2226], ["N", 0.1113, 0.6056, 0.4153], ["Al", 0.2441, 0.7652, 0.8472], ["N", 0.6756, 0.6036, 0.7185], ["N", 0.5419, 0.2237, 0.8936], ["Al", 0.0062, 0.235, 0.4237], ["Al", 0.2913, 0.1015, 0.7825], ["N", 0.6167, 0.4102, 0.5177], ["Al", 0.0273, 0.5558, 0.6516], ["N", 0.5585, 0.2696, 0.6934], ["N", 0.1715, 0.7204, 0.6715], ["Al", 0.4146, 0.0727, 0.8577], ["Al", 0.6657, 0.5286, 0.7813], ["Al", 0.3121, 0.5016, 0.6847], ["Al", 0.6188, 0.3959, 0.4037], ["Al", 0.7259, 0.7688, 0.5021], ["Al", 0.2743, 0.6505, 0.7704], ["Al", 0.432, 0.6233, 0.8302], ["N", 0.243, 0.4855, 0.7466], ["Al", 0.3502, 0.9075, 0.5027], ["N", 0.3726, 0.7339, 0.5871], ["N", 0.3041, 0.2862, 0.5222], ["N", 0.0595, 0.0198, 0.5653], ["N", 0.7984, 0.952, 0.505], ["N", 0.4255, 0.9122, 0.8565], ["N", 0.9362, 0.2287, 0.5772], ["Al", 0.3098, 0.3033, 0.4025], ["N", 0.5769, 0.6715, 0.553], ["Al", 0.3411, 0.3945, 0.7642], ["Al", 0.1601, 0.8368, 0.7156], ["N", 0.6528, 0.9941, 0.416], ["N", 0.9114, 0.4708, 0.4998], ["Al", 0.2416, 0.5546, 0.436], ["N", 0.9031, 0.229, 0.7576], ["Al", 0.0323, 0.6746, 0.783], ["N", 0.8483, 0.7012, 0.3352], ["Al", 0.4416, 0.9323, 0.7829], ["N", 0.26, 0.6106, 0.8404], ["Al", 0.5774, 0.7335, 0.7292], ["N", 0.0, 0.971, 0.7992], ["N", 0.2225, 0.2212, 0.781], ["N", 0.7587, 0.8846, 0.736], ["Al", 0.8111, 0.5256, 0.3271], ["Al", 0.8359, 0.9444, 0.6744], ["Al", 0.6004, 0.0302, 0.6855], ["Al", 0.4601, 0.3837, 0.4911], ["N", 0.1587, 0.7852, 0.3252], ["N", 0.1748, 0.755, 0.5129], ["N", 0.0214, 0.268, 0.3154], ["N", 0.6975, 0.3804, 0.7908], ["Al", 0.1971, 0.3528, 0.4987], ["Al", 0.7199, 0.7515, 0.3245], ["Al", 0.5916, 0.2199, 0.7561], ["N", 0.7959, 0.5246, 0.4212], ["N", 0.4095, 0.6735, 0.4085], ["N", 0.3912, 0.095, 0.3074], ["N", 0.557, 0.7143, 0.8781], ["Al", 0.8576, 0.7112, 0.4069], ["Al", 0.9554, 0.0955, 0.5337], ["N", 0.3776, 0.3842, 0.6976], ["N", 0.4549, 0.6856, 0.6734], ["Al", 0.9366, 0.4738, 0.4311], ["Al", 0.0584, 0.4064, 0.7405], ["Al", 0.5696, 0.2101, 0.3344], ["Al", 0.6439, 0.5539, 0.5674], ["N", 0.4094, 0.0755, 0.5373], ["N", 0.7211, 0.5241, 0.892], ["Al", 0.3832, 0.0877, 0.4227], ["Al", 0.0635, 0.2262, 0.2465], ["Al", 0.5537, 0.4439, 0.6901], ["N", 0.4865, 0.4392, 0.4254], ["Al", 0.1455, 0.159, 0.8411], ["Al", 0.8743, 0.2909, 0.3386], ["N", 0.8823, 0.8259, 0.6406], ["N", 0.6254, 0.4004, 0.3315], ["Al", 0.8916, 0.9754, 0.8558], ["H", 0.4126, 0.0953, 0.2707], ["H", 0.0287, 0.7724, 0.2191], ["H", 0.1216, 0.4277, 0.1926], ["H", 0.8239, 0.0094, 0.2408], ["H", 0.4957, 0.2696, 0.9102], ["H", 0.9555, 0.8857, 0.9274], ["H", 0.5796, 0.195, 0.9221], ["H", 0.1749, 0.5231, 0.8495]]}, "structure_after_r2scan": {"lattice_angstrom": [[11.424, 0.0, 0.0], [-5.712, 9.894, 0.0], [0.0, 0.0, 27.297]], "sites_fractional": [["W", 0.0636, 0.6822, 0.0607], ["Se", 0.7305, 0.3484, 0.0003], ["Se", 0.7301, 0.3482, 0.1227], ["W", 0.2308, 0.0137, 0.0627], ["Se", 0.8954, 0.68, 0.0001], ["Se", 0.8958, 0.6794, 0.1222], ["W", 0.0631, 0.1829, 0.062], ["Se", 0.7302, 0.8478, 0.9997], ["Se", 0.7288, 0.8469, 0.1227], ["W", 0.2302, 0.5148, 0.0607], ["Se", 0.8971, 0.1815, 0.0], ["Se", 0.8958, 0.182, 0.123], ["W", 0.3963, 0.847, 0.061], ["Se", 0.063, 0.5144, 0.9994], ["Se", 0.0628, 0.5165, 0.1214], ["W", 0.3967, 0.348, 0.0616], ["Se", 0.0649, 0.0161, 0.002], ["Se", 0.0617, 0.0133, 0.1228], ["W", 0.5628, 0.6811, 0.0608], ["Se", 0.2298, 0.3473, 0.9998], ["Se", 0.2317, 0.3491, 0.1222], ["W", 0.7311, 0.0145, 0.0614], ["Se", 0.3967, 0.6811, 0.9992], ["Se", 0.3964, 0.6807, 0.1223], ["W", 0.5637, 0.1814, 0.0616], ["Se", 0.2305, 0.8493, 0.9998], ["Se", 0.2303, 0.8459, 0.1229], ["W", 0.7291, 0.5138, 0.061], ["Se", 0.3946, 0.1798, 0.0014], ["Se", 0.3979, 0.182, 0.1234], ["W", 0.895, 0.8462, 0.0616], ["Se", 0.5626, 0.5139, 0.9996], ["Se", 0.5635, 0.5151, 0.1225], ["W", 0.8964, 0.3477, 0.0613], ["Se", 0.5642, 0.0143, 0.0003], ["Se", 0.5634, 0.0138, 0.1224], ["N", 0.0699, 0.7268, 0.8498], ["N", 0.0178, 0.1479, 0.8764], ["N", 0.575, 0.206, 0.4055], ["N", 0.3317, 0.3178, 0.3315], ["Al", 0.5515, 0.619, 0.4065], ["Al", 0.6521, 0.9829, 0.3359], ["N", 0.5106, 0.862, 0.4945], ["N", 0.8388, 0.3076, 0.8615], ["Al", 0.7908, 0.9295, 0.4037], ["N", 0.9568, 0.4756, 0.3163], ["O", 0.8556, 0.5225, 0.6527], ["Al", 0.6853, 0.3558, 0.6388], ["N", 0.0844, 0.5352, 0.5852], ["N", 0.9369, 0.8489, 0.8929], ["Al", 0.7955, 0.519, 0.4915], ["Al", 0.9365, 0.2005, 0.6914], ["N", 0.4757, 0.8575, 0.3218], ["N", 0.2352, 0.0203, 0.7201], ["Al", 0.0985, 0.9989, 0.3985], ["N", 0.7281, 0.7442, 0.4301], ["N", 0.7892, 0.6771, 0.8172], ["Al", 0.2459, 0.6286, 0.5443], ["N", 0.8966, 0.2956, 0.4062], ["Al", 0.347, 0.9024, 0.315], ["N", 0.4486, 0.9768, 0.6557], ["Al", 0.776, 0.134, 0.6025], ["N", 0.0142, 0.5062, 0.7726], ["Al", 0.5158, 0.0428, 0.5931], ["N", 0.6743, 0.2271, 0.5965], ["Al", 0.9138, 0.8489, 0.5711], ["Al", 0.4405, 0.6072, 0.6064], ["N", 0.2729, 0.1276, 0.4173], ["Al", 0.0886, 0.8979, 0.8516], ["N", 0.4553, 0.1015, 0.7935], ["Al", 0.1096, 0.0487, 0.6347], ["Al", 0.2051, 0.3778, 0.3418], ["Al", 0.5392, 0.8051, 0.5535], ["N", 0.7313, 0.1822, 0.4944], ["Al", 0.687, 0.005, 0.5087], ["Al", 0.7115, 0.3614, 0.8659], ["N", 0.9697, 0.0608, 0.3987], ["N", 0.0307, 0.3836, 0.6722], ["N", 0.2043, 0.1661, 0.2389], ["Al", 0.8541, 0.6724, 0.6824], ["N", 0.6342, 0.982, 0.5752], ["Al", 0.6203, 0.2328, 0.531], ["Al", 0.8733, 0.8075, 0.77], ["Al", 0.2597, 0.1432, 0.2992], ["Al", 0.3705, 0.3331, 0.6307], ["Al", 0.5065, 0.4423, 0.3216], ["Al", 0.0838, 0.4482, 0.2783], ["N", 0.0266, 0.2327, 0.4896], ["N", 0.021, 0.8303, 0.239], ["N", 0.2371, 0.5474, 0.3197], ["Al", 0.0595, 0.9981, 0.2258], ["N", 0.4874, 0.7537, 0.7819], ["N", 0.2538, 0.7908, 0.7728], ["N", 0.0972, 0.0037, 0.3273], ["Al", 0.7706, 0.036, 0.7717], ["N", 0.6182, 0.0448, 0.7514], ["N", 0.2037, 0.3658, 0.4114], ["N", 0.7569, 0.9986, 0.8406], ["N", 0.3515, 0.907, 0.4331], ["N", 0.0408, 0.8275, 0.425], ["N", 0.5751, 0.4374, 0.6215], ["N", 0.7135, 0.1619, 0.3208], ["Al", 0.3883, 0.1077, 0.6762], ["Al", 0.8857, 0.6668, 0.8726], ["Al", 0.4177, 0.6792, 0.3356], ["Al", 0.8676, 0.3589, 0.7966], ["Al", 0.093, 0.3825, 0.6085], ["N", 0.2501, 0.0529, 0.8548], ["N", 0.0267, 0.0956, 0.6844], ["Al", 0.6416, 0.603, 0.8649], ["N", 0.7742, 0.9158, 0.3319], ["N", 0.498, 0.493, 0.8081], ["Al", 0.7156, 0.1675, 0.4247], ["Al", 0.579, 0.86, 0.8545], ["N", 0.262, 0.5227, 0.4994], ["N", 0.3003, 0.1476, 0.6241], ["Al", 0.0459, 0.8275, 0.3058], ["N", 0.5552, 0.6184, 0.3321], ["N", 0.9824, 0.7485, 0.7343], ["Al", 0.1625, 0.7731, 0.4412], ["Al", 0.3532, 0.7755, 0.6493], ["N", 0.7774, 0.0652, 0.6636], ["Al", 0.1295, 0.6195, 0.3462], ["N", 0.9385, 0.0503, 0.2468], ["Al", 0.0291, 0.6135, 0.5386], ["Al", 0.2806, 0.1216, 0.5542], ["N", 0.8318, 0.6714, 0.535], ["Al", 0.916, 0.2987, 0.5167], ["N", 0.284, 0.4353, 0.618], ["Al", 0.9606, 0.0543, 0.3224], ["Al", 0.1039, 0.0766, 0.7417], ["Al", 0.4861, 0.8517, 0.4276], ["Al", 0.8818, 0.1801, 0.864], ["N", 0.0919, 0.382, 0.2209], ["N", 0.1235, 0.6015, 0.4141], ["Al", 0.2521, 0.7568, 0.8472], ["N", 0.6844, 0.5996, 0.7188], ["N", 0.5509, 0.2125, 0.8963], ["Al", 0.0167, 0.2281, 0.4227], ["Al", 0.3018, 0.0967, 0.7844], ["N", 0.6277, 0.4013, 0.5174], ["Al", 0.0359, 0.5519, 0.651], ["N", 0.5698, 0.265, 0.6946], ["N", 0.1795, 0.7178, 0.6701], ["Al", 0.4222, 0.0641, 0.8595], ["Al", 0.6749, 0.5218, 0.782], ["Al", 0.3234, 0.4965, 0.6858], ["Al", 0.6323, 0.3908, 0.4028], ["Al", 0.7328, 0.7576, 0.501], ["Al", 0.2919, 0.6471, 0.7713], ["Al", 0.4412, 0.6137, 0.8322], ["N", 0.2512, 0.4802, 0.7469], ["Al", 0.3678, 0.9026, 0.5037], ["N", 0.3814, 0.7258, 0.5874], ["N", 0.315, 0.2797, 0.5207], ["N", 0.0764, 0.0211, 0.566], ["N", 0.8175, 0.9349, 0.5208], ["N", 0.4331, 0.9038, 0.8567], ["N", 0.9484, 0.2256, 0.5773], ["Al", 0.3237, 0.2982, 0.4012], ["N", 0.5814, 0.6595, 0.5533], ["Al", 0.3493, 0.3877, 0.7654], ["Al", 0.1708, 0.8312, 0.7162], ["N", 0.6637, 0.9867, 0.4097], ["N", 0.9233, 0.466, 0.4995], ["Al", 0.2548, 0.551, 0.434], ["N", 0.9128, 0.2249, 0.7591], ["Al", 0.0393, 0.6684, 0.7834], ["N", 0.863, 0.6978, 0.3337], ["Al", 0.4507, 0.9286, 0.7842], ["N", 0.2705, 0.6032, 0.841], ["Al", 0.5902, 0.7262, 0.7302], ["N", 0.0103, 0.9656, 0.8011], ["N", 0.2317, 0.2145, 0.7827], ["N", 0.77, 0.8798, 0.7373], ["Al", 0.825, 0.5218, 0.3251], ["Al", 0.8468, 0.9414, 0.6756], ["Al", 0.6112, 0.0243, 0.6869], ["Al", 0.4723, 0.3779, 0.4906], ["N", 0.1738, 0.7825, 0.3219], ["N", 0.1901, 0.749, 0.5121], ["N", 0.0351, 0.2659, 0.3131], ["N", 0.7062, 0.3738, 0.7929], ["Al", 0.2094, 0.3474, 0.4966], ["Al", 0.7339, 0.746, 0.321], ["Al", 0.6014, 0.214, 0.7577], ["N", 0.8084, 0.5208, 0.4211], ["N", 0.4237, 0.673, 0.4059], ["N", 0.4062, 0.0919, 0.3037], ["N", 0.5665, 0.7062, 0.8796], ["Al", 0.8718, 0.7078, 0.4059], ["Al", 0.9768, 0.0981, 0.5364], ["N", 0.3884, 0.3793, 0.699], ["N", 0.464, 0.6799, 0.6742], ["Al", 0.9485, 0.4692, 0.4305], ["Al", 0.0665, 0.4049, 0.741], ["Al", 0.5844, 0.2058, 0.3325], ["Al", 0.653, 0.5464, 0.5675], ["N", 0.4239, 0.0706, 0.5383], ["N", 0.7297, 0.517, 0.8939], ["Al", 0.3973, 0.0804, 0.4212], ["Al", 0.0817, 0.2283, 0.2436], ["Al", 0.5641, 0.4381, 0.691], ["N", 0.5001, 0.4354, 0.4248], ["Al", 0.1517, 0.1495, 0.8423], ["Al", 0.8866, 0.2868, 0.3371], ["N", 0.8902, 0.8263, 0.6389], ["N", 0.6394, 0.3965, 0.3306], ["Al", 0.8994, 0.9675, 0.8572], ["H", 0.4328, 0.1007, 0.2672], ["H", 0.0362, 0.7684, 0.2168], ["H", 0.1438, 0.4371, 0.1917], ["H", 0.8404, 0.0138, 0.2377], ["H", 0.5053, 0.2569, 0.9144], ["H", 0.9581, 0.8749, 0.9287], ["H", 0.5904, 0.1809, 0.9233], ["H", 0.1845, 0.5158, 0.8494]]}, "definitions": "The barrier for holes is the channel's valence edge less the insulator's, and that for electrons is the insulator's conduction edge less the channel's. By our own rule, the glass's valence edge passes over one filled level for every 20 anions, which in oxides usually puts it 0.2 to 0.7 eV under the highest, and with nitrogen can put it further. Its conduction edge passes over up to as many empty levels that are spread over fewer than ten atoms.", "run_times": ["r²SCAN and HSE06 on the channel in our DFT code, 2 runs (3 to 12 atoms): 24 to 45 s each on 16 vCPUs (AMD EPYC, Intel Xeon).", "melt, quench and vibrations of the glass with PET-MAD, 6 runs (142 atoms): 3,089 to 3,964 s each on 4 vCPUs (AMD EPYC).", "r²SCAN relaxation of the glass in our DFT code, 6 runs (142 atoms): 77 to 174 s each on 16 vCPUs (AMD EPYC, Intel Xeon).", "levels of the glass in our DFT code, once with HSE06 and twice with dielectric-dependent PBE0, 6 runs (142 atoms): 147 to 551 s each on 16 vCPUs (AMD EPYC, Intel Xeon).", "melt and quench of the film with PET-MAD, 16 runs (181 atoms): 1,094 to 1,761 s each on 4 vCPUs (Intel Xeon).", "relaxation of the sheet on the film with PET-MAD and D3, 16 runs (217 atoms): 174 to 1,073 s each on 4 vCPUs (AMD EPYC, Intel Xeon).", "r²SCAN+rVV10 relaxation of the stack in our DFT code, 16 runs (217 atoms): 68 to 181 s each on 16 vCPUs (AMD EPYC, Intel Xeon)."]}